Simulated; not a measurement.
{"formula": "Ti2NiB2", "space_group": "P4/mbm", "property": "electric field gradients and quadrupole couplings", "method": {"name": "r²SCAN", "program": "our DFT code", "known_error": "In our tests on 74 crystals, 83 quadrupole couplings of various elements lay typically 10% from the measured ones, and within 25% four times in five, though small ones can be far off."}, "notes": ["The gradients are for atoms at rest. Vzz is the tensor's principal value of largest size. A coupling is the size of eQVzz/h, for the isotope's tabulated quadrupole moment Q (Stone, IAEA, INDC(NDS)-0833, 2021).", "The gradient at Ni is less sure than the known error says. In our repeats of gradients over 0.3 × 10²¹ V/m² that passed our other checks, our DFT code's and VASP's sizes differed by over a quarter at 17 of 48 sites of Ni and 12 of 44 of Ir, against 4% of all others."], "caution": "Some of these results are doubtful; see the notes after them.", "structure": {"cell": {"a": 5.503, "c": 3.416}, "sites": [["Ti", "4g", 0.1757, 0.6757, 0], ["Ni", "2b", 0, 0, 0.5], ["B", "4h", 0.3824, 0.8824, 0.5]], "relaxed_in": "r²SCAN", "starting_structure": "a calculated one from the Alexandria database"}, "values": {"sites": {"Ti": {"Vzz_1e21_V_per_m2": -2.57, "asymmetry": 0.07, "isotope": "49Ti", "quadrupole_coupling_size_MHz": 15.3, "highest_NQR_line_MHz": 3.28}, "Ni": {"Vzz_1e21_V_per_m2": -6.31, "asymmetry": 0.0, "isotope": "61Ni", "quadrupole_coupling_size_MHz": 24.7, "highest_NQR_line_MHz": 12.4}, "B": {"Vzz_1e21_V_per_m2": -0.51, "asymmetry": 0.67, "Vzz_axis": "along c", "isotope": "11B", "quadrupole_coupling_size_MHz": 0.499, "highest_NQR_line_MHz": 0.268}}}, "ground_state": {"method": "r²SCAN", "program": "our DFT code", "energy_above_hull_meV_per_atom": 58, "magnetic_order": "none"}, "notes_on_the_results": {"notes": ["By Löwdin's projections, B's p orbital along the axis of Vzz holds 1.01 electrons, and the two across it 0.92 each on average. These counts move charge from anions to cations, so they compare only between sites with like neighbours, and to about 0.03 electron. In our tests an imbalance of under 0.2 electron followed the gradient poorly.", "At Ti and Ni, a coarser mesh of k-points may change the gradient by up to a quarter, or by 0.04 × 10²¹ V/m² where it is small.", "The remaining notes are on the crystal's structure and ground state.", "Another structure of this formula, one from Alexandria in space group Cmmm, lies 33 meV per atom below the crystal."]}, "run_times": {"this_property": ["Our DFT code, r²SCAN single point with electric field gradients (10 atoms, 3,872 k-points): 12 s on 16 vCPUs (AMD EPYC).", "Our DFT code, r²SCAN single point with electric field gradients (10 atoms, 1,664 k-points): 19 s on 4 vCPUs (AMD EPYC).", "Our DFT code, r²SCAN single point (10 atoms, 882 k-points): 15 s on 4 vCPUs (AMD EPYC).", "Together these used 5.5 vCPU-minutes."]}}